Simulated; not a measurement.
{"formula": "In2Bi", "space_group": "Fmmm", "property": "plasma frequency and Fermi velocity", "method": {"name": "r²SCAN+rVV10", "program": "The DFT code and BoltzTraP2 26.3.1", "known_error": "In our tests on 28 metals, its plasma frequencies missed the measured ones by 13% in the median and were mostly too high, most of all in the magnets Fe and FeSn, at 1.7 and 2.6 times the measured."}, "notes": ["BoltzTraP2 interpolated the bands from 408 irreducible k-points. The sums over the Fermi surface are at 300 K, without spin–orbit coupling. The plasma frequency is Drude's, unscreened. All electrons are taken to have one mean free path λ, which isn't calculated. Correlations that make electrons heavier are left out."], "caution": "The crystal's structure or ground state is in some doubt; see the notes after the results.", "structure": {"cell": {"a": 4.856, "b": 5.095, "c": 13.56}, "sites": [["In", "8i", 0, 0, 0.3292], ["Bi", "4a", 0, 0, 0]], "relaxed_in": "r²SCAN+rVV10", "starting_structure": "a calculated one from the Alexandria database"}, "values": {"plasma_frequency_eV": 8.11, "rms_fermi_velocity_1e5_m_per_s": 13.1, "resistivity_times_mean_free_path_1e-16_ohm_m2": 10.3, "lowest_plasma_frequency_eV": 7.21, "highest_plasma_frequency_eV": 8.67, "resistivity_times_mean_free_path_along_best_axis_1e-16_ohm_m2": 8.8, "resistivity_times_mean_free_path_along_worst_axis_1e-16_ohm_m2": 13.5}, "ground_state": {"method": "r²SCAN+rVV10", "program": "dft", "energy_above_hull_meV_per_atom": 75, "magnetic_order": "none"}, "notes_on_the_results": {"notes": ["The plasma frequency is 8.67 eV along a, 8.38 along b and 7.21 along c, with a root mean square of 8.11. On their own k-mesh, these sums have 0.41 states per eV and atom at the Fermi level.", "The resistivity times λ is 8.80 × 10⁻¹⁶ Ω m² along a, 9.66 along b and 13.5 along c, with a harmonic mean of 10.3.", "The remaining notes are on the crystal's structure and ground state.", "The crystal's relaxation moved far from the starting structure.", "Another structure of this formula, one from the Materials Project in space group P6_3/mmc, lies 27 meV per atom below the crystal."]}, "run_times": {"this_property": ["r²SCAN+rVV10 single point with band energies, 3 runs (3 atoms, 512 k-points): from 14 s (bands at 192 k-points) to 18 s (bands at 320 k-points) on 4 vCPUs (Intel Xeon), summing to 48 s.", "BoltzTraP2, band interpolation and Boltzmann transport, 2 runs (3 atoms, 5 bands): 11 s (192 irreducible k-points) and 13 s (408 irreducible k-points) on 4 vCPUs (Intel Xeon).", "Together these used 4.8 vCPU-minutes."]}}